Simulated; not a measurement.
{"formula": "HfTiN", "space_group": "Pmn2_1", "property": "plasma frequency and Fermi velocity", "method": {"name": "r²SCAN", "program": "The DFT code and BoltzTraP2 26.3.1", "known_error": "In our tests on 28 metals, its plasma frequencies missed the measured ones by 13% in the median and were mostly too high, most of all in the magnets Fe and FeSn, at 1.7 and 2.6 times the measured."}, "notes": ["BoltzTraP2 interpolated the bands from 1001 irreducible k-points. The sums over the Fermi surface are at 300 K, without spin–orbit coupling. The plasma frequency is Drude's, unscreened. All electrons are taken to have one mean free path λ, which isn't calculated. Correlations that make electrons heavier are left out."], "values": {"plasma_frequency_eV": 3.68, "rms_fermi_velocity_1e5_m_per_s": 4.01, "resistivity_times_mean_free_path_1e-16_ohm_m2": 15.0, "lowest_plasma_frequency_eV": 2.88, "highest_plasma_frequency_eV": 4.73, "resistivity_times_mean_free_path_along_best_axis_1e-16_ohm_m2": 9.16, "resistivity_times_mean_free_path_along_worst_axis_1e-16_ohm_m2": 24.5}, "structure": {"cell": {"a": 3.136, "b": 5.213, "c": 5.074}, "sites": [["Hf", "2a", 0, 0.0635, 0], ["Ti", "2a", 0, 0.4346, 0.4419], ["N", "2a", 0, 0.7293, 0.7275]], "relaxed_in": "r²SCAN", "starting_structure": "a calculated one from the Open Quantum Materials Database"}, "ground_state": {"method": "r²SCAN", "program": "dft", "energy_above_hull_meV_per_atom": 50, "magnetic_order": "none"}, "notes_on_the_results": {"notes": ["The plasma frequency is 4.73 eV along a, 3.18 along c and 2.88 along b, with a root mean square of 3.68. On their own k-mesh, these sums have 0.45 states per eV and atom at the Fermi level.", "The resistivity times λ is 9.16 × 10⁻¹⁶ Ω m² along a, 20.0 along c and 24.5 along b, with a harmonic mean of 15.0.", "The remaining notes are on the crystal's structure and ground state.", "Another structure of this formula, one from OQMD in space group Cmmm, lies 30 meV per atom below the crystal."]}, "run_times": {"this_property": ["r²SCAN single point with band energies, 3 runs (6 atoms, 540 k-points): from 24 s (bands at 160 k-points) to 31 s (bands at 320 k-points) on 4 vCPUs (AMD EPYC), summing to 84 s.", "r²SCAN single point with band energies, 2 runs (6 atoms, 540 k-points): 9 s (bands at 400 k-points) and 22 s (bands at 1,001 k-points) on 16 vCPUs (AMD EPYC).", "BoltzTraP2, band interpolation and Boltzmann transport, 3 runs (6 atoms): from 3 s (5 bands, 160 irreducible k-points) to 7 s (6 bands, 1,001 irreducible k-points) on 4 vCPUs (Intel Xeon), summing to 14 s.", "Together these used 15 vCPU-minutes."]}}